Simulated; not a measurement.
{"formula": "Hf5Zr3N2", "space_group": "Ibam", "property": "relaxed structure and formation energy", "method": {"name": "r²SCAN", "program": "dft", "known_error": "On compounds other than oxides and halides in our tests, it missed measured formation enthalpies by 0.06 eV per atom and volumes by 1.6% on average. Its competing phases and elements may have used any of our builds. Put on one zero, their energies agreed within 0.13 meV per atom in nine of ten, but about one magnetic run in fifty ended in another state."}, "notes": ["A learned potential took the relaxation's first steps, and DFT finished it. No distortion of lower symmetry was looked for, except any that an order of spins or orbitals brings, so the crystal may be unstable against one.", "The values with spin–orbit coupling rest on a further run, with no atom moved and the spins started along c. All the others leave it out.", "The hull is built from a list of measured and predicted phases of these elements, in the same method. Most of those were relaxed by a learned potential and then loosely by DFT, which in a few left the potential's cell as it was.", "In our tests the cohesive energies of 22 transition metals missed by 0.4 eV per atom on average, and a compound carries its elements' errors in proportion.", "The states at the Fermi level are averaged over about 0.1 eV.", "A label such as Hf1 counts that element's sites, in the structure's order.", "The formation energy is relative to hcp Hf, ω-Zr (lower in r²SCAN than its usual form) and N₂ molecules.", "Our list of phases has no other structure of this formula, so none was compared."], "caution": "Some of these results are doubtful; see the notes after them.", "structure": {"cell": {"a": 8.967, "b": 12.902, "c": 6.417}, "sites": [["Hf", "4a", 0, 0, 0.25], ["Hf", "8g", 0, 0.2542, 0.25], ["Hf", "8j", 0.2467, 0.1241, 0], ["Zr", "4b", 0.5, 0, 0.25], ["Zr", "8j", 0.2466, 0.8762, 0], ["N", "8j", 0.0031, 0.6264, 0]], "relaxed_in": "r²SCAN", "before_relaxation": {"source": "a calculated one from the Alexandria database", "space_group": "Ibam", "cell": {"a": 9.111, "b": 12.842, "c": 6.405}, "sites": [["Hf", "4a", 0, 0, 0.25], ["Hf", "8g", 0, 0.2534, 0.25], ["Hf", "8j", 0.2481, 0.1235, 0], ["Zr", "4b", 0.5, 0, 0.25], ["Zr", "8j", 0.2475, 0.8765, 0], ["N", "8j", 0.0039, 0.629, 0]]}}, "values": {"formation_energy_eV_per_atom": -0.728, "energy_above_hull_meV_per_atom": 117, "cohesive_energy_eV_per_atom": 6.57, "band_gap_eV": 0.0, "states_at_fermi_level_per_eV_per_atom": 0.83, "unenhanced_sommerfeld_coefficient_mJ_per_K2_per_mol_of_atoms": 1.96, "density_g_per_cm3": 10.68, "volume_Å3_per_atom": 18.56, "magnetic_order": "ferromagnetic", "kind_of_order_is_decided_in_this_method": false, "net_moment_μB_per_formula_unit": 0.4, "formation_energy_with_spin_orbit_eV_per_atom": -0.729, "band_gap_with_spin_orbit_eV": 0.0, "dimensions_of_bonding": 3, "is_polar": false, "nearest_neighbours_Å": {"Hf–N": 2.22, "Zr–N": 2.29, "Hf–Zr": 3.16}, "neighbours": {"Hf1": "4 Zr at 3.16 Å and 8 Hf (4 at 3.17, 2 at 3.21 and 2 at 3.28 Å) [cuboctahedron]", "Hf2": "2 N at 2.22 Å (92° apart), 5 Zr (1 at 3.17, 2 at 3.20 and 2 at 3.21 Å) and 7 Hf (2 at 3.19, 4 at 3.21 and 1 at 3.28 Å)", "Hf3": "1 N at 2.24 Å, 6 Hf (2 at 3.17, 2 at 3.19 and 2 at 3.21 Å) and 6 Zr (1 at 3.20, 4 at 3.21 and 1 at 3.25 Å)", "Zr1": "4 N at 2.29 Å, 6 Hf (2 at 3.17 and 4 at 3.21 Å) and 6 Zr at 3.21 Å", "Zr2": "1 N at 2.30 Å, 10 Hf at 3.16 to 3.25 Å and 2 Zr at 3.21 Å", "N": "3 Hf (2 at 2.22 and 1 at 2.24 Å) and 3 Zr (2 at 2.29 and 1 at 2.30 Å) [NHf₃Zr₃ octahedron]"}, "lowest_mixture_of_other_formulas": [{"formula": "Hf3N", "space_group": "P6_322", "share_of_atoms": 0.55, "formation_energy_eV_per_atom": -1.051, "structure_is_from": "Alexandria"}, {"formula": "HfZr2", "space_group": "P6/mmm", "share_of_atoms": 0.263, "formation_energy_eV_per_atom": -0.03, "structure_is_from": "OQMD"}, {"formula": "Zr2N", "space_group": "P4_2/mnm", "share_of_atoms": 0.188, "formation_energy_eV_per_atom": -1.38, "structure_is_from": "the Materials Project"}], "energy_above_that_mixture_meV_per_atom": 117}, "notes_on_the_results": {"notes": ["Through its 4 N, Zr1 shares edges with 2 Zr, and corners with 4 Zr (Zr–N–Zr 89°). Through its 1 N, Zr2 shares corners with 2 Zr (Zr–N–Zr 89°). That count leaves out Hf.", "The magnetic order is undecided, since no order with opposed spins was tried. DFT often gives a metal weak moments that the real one lacks, so this one's may not be real.", "Its states at the Fermi level have no value with spin–orbit coupling, since the ground state and the further runs with it and without it don't all have the same net moment, which may or may not be the coupling's doing."]}, "run_times": {"relaxation_and_ground_state": ["The learned potential PET-MAD, first guess at the structure, which DFT may not use (20 atoms): 10 s on 4 vCPUs (AMD EPYC).", "r²SCAN single point, 3 runs (20 atoms, spin-polarised): from 23 s (24 k-points) to 53 s (256 k-points) on 16 vCPUs, summing to 1.7 min.", "r²SCAN single point, 2 runs (20 atoms, 96 k-points, light settings): 24 s and 32 s (spin-polarised) on 4 vCPUs.", "r²SCAN relaxation (20 atoms, 96 k-points, spin-polarised, 7 steps): 66 s on 16 vCPUs (AMD EPYC).", "r²SCAN single point with band energies (20 atoms, 256 k-points, bands at 102 k-points, spin-polarised): 4.3 min on 4 vCPUs (Intel Xeon 6975P-C).", "r²SCAN single point with density of states (20 atoms, 75 k-points, 600-point k-mesh for the density of states, spin-polarised): 95 s on 4 vCPUs (Intel Xeon 6975P-C).", "r²SCAN+SOC single point with density of states (20 atoms, 75 k-points, 600-point k-mesh for the density of states): 46 s on one H100 GPU.", "Together these used 73 vCPU-minutes and 46 s of an H100."]}}